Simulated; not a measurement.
{"formula": "Li4P4O8N4H4·4H2O", "space_group": "P-1", "property": "band gap", "method": {"name": "HSE06, without phonons or spin–orbit coupling, but for the values that name the coupling", "program": "dft"}, "notes": ["Coordinates of k are in the reciprocal axes of the conventional cell."], "values": {"band_gap_eV": 6.32, "gap_type": "direct", "valence_top_at": "Γ", "conduction_bottom_at": "Γ", "least_direct_gap_eV": 6.32, "band_gap_with_spin_orbit_eV": 6.32}, "structure": {"cell": {"a": 4.86, "b": 8.482, "c": 8.788, "alpha": 101.76, "beta": 102.57, "gamma": 94.29}, "sites": [["Li", "2i", 0.1332, 0.1385, 0.501], ["Li", "2i", 0.1904, 0.4307, 0.0739], ["P", "2i", 0.3957, 0.7732, 0.0052], ["P", "2i", 0.4771, 0.9254, 0.7275], ["O", "2i", 0.1357, 0.334, 0.6641], ["O", "2i", 0.2108, 0.6174, 0.9874], ["O", "2i", 0.2469, 0.9707, 0.6056], ["O", "2i", 0.2886, 0.2317, 0.9572], ["O", "2i", 0.3334, 0.4894, 0.3058], ["O", "2i", 0.3161, 0.1795, 0.3363], ["N", "2i", 0.2979, 0.8329, 0.8335], ["N", "2i", 0.3188, 0.9112, 0.1499], ["H", "2i", 0.0268, 0.6047, 0.3354], ["H", "2i", 0.0832, 0.8253, 0.7908], ["H", "2i", 0.1076, 0.9045, 0.1467], ["H", "2i", 0.1773, 0.3035, 0.7676], ["H", "2i", 0.351, 0.384, 0.3354], ["H", "2i", 0.4744, 0.4531, 0.6682]], "relaxed_in": "r²SCAN", "starting_structure": "a calculated one from the Materials Project"}, "ground_state": {"method": "r²SCAN", "program": "dft", "energy_above_hull_meV_per_atom": 64, "band_gap_eV": 5.25, "magnetic_order": "none"}, "notes_on_the_results": {"notes": ["The valence bands are as high at the zone-boundary point k = (0, 0, 0.5), to within 0.01 eV.", "Spin–orbit coupling doesn't change the gap in r²SCAN on this structure, and so is taken not to change HSE06's."], "on_the_method": {"known_error": "In our tests on 19 crystals other than halides to which it gave over 6 eV, HSE06 missed the measured gap, mostly an edge of absorption, by 0.65 eV on average, and was usually too narrow."}}, "run_times": {"this_property": ["HSE06 single point with band energies (36 atoms, 16 k-points, bands at 4 k-points): 38 s on 16 vCPUs (AMD EPYC).", "r²SCAN+SOC single point with band energies (36 atoms, 36 k-points, with a search for the band edges over many further k-points): 30 s on 16 vCPUs (AMD EPYC).", "Together these used 18 vCPU-minutes.", "Of these, the runs added for a study of the band edges with spin–orbit coupling (methods run: r²SCAN+SOC) used 8.0 vCPU-minutes.", "A calculation may also rest on runs that weren't added for it."]}}